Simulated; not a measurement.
{"property": "binding of a point defect to a dislocation", "host": "Si", "host_structure": "diamond-cubic", "dislocation": "90° Shockley partial", "burgers_vector": "1/6⟨112⟩, 2.22 Å long", "line": "⟨110⟩", "glide_plane": "{111}", "form": "glide set, with the single-period reconstruction, which in r²SCAN lies 0.06 eV/Å above the lowest form found", "defect": "Pt in place of Si", "series": ["Substitutes for Si, and its vacancy, at the 90° Shockley partial (single period) in Si, by defect", "Pt in place of Si at the dislocations of Si, by dislocation", "Substitutional Pt at the 90° Shockley partial (single period) in diamond-cubic elements, by host"], "definition": "The defect's energy in the perfect crystal less that at its best place found at the core, each over the same cell without it, so that a positive value means attraction. The defect is defined by the atoms added and removed, and may take any shape. The main value has the Fermi level at the middle of each method's own gap, and on each side the charge that HSE06 makes stable there, among those found. The cores' own bands keep their filling.", "cell": "A periodic cell of 576 atoms, 15.4 Å long along the line, has two straight dislocations of opposite sign, joined by a ribbon of intrinsic stacking fault. Each lies 19 Å from the nearest other, and the cell was strained to cancel its mean stress, except along the line. One dislocation takes the defect.", "method": "Plane-wave PAW DFT in our DFT code, at 0 K, with no vibrations or spin–orbit coupling. Every run has a cutoff of 330 eV (the middle of its fade, and below the program's default for many elements) and Gaussian smearing of 0.01 eV. r²SCAN relaxed the structures, at its own lattice. The values in HSE06 and a dielectric-dependent r²SCAN hybrid (8.5% exact exchange, which is 1/ε∞ in r²SCAN) are single points on those. Each supercell's energy follows our DFT code's search for lower electronic states, magnetic ones included. The reference is a perfect supercell of 576 atoms with the same length along the line. Forces are under 0.02 eV/Å, at the k-point (¼, ¼, ¼). Charged cells have Kumagai and Oba's correction, with r²SCAN's static permittivity (a mean of 11.7), and the two cells are aligned by the potential at the atoms farthest from the cores. A charge counts only where our own test finds its carriers bound to the defect, and not spread through the cell or along a core. A carrier that only a hybrid's own relaxation would trap is missed.", "search": "At the core the learned potential PET-MAD made 64 relaxations, from unlike sites and from random leaps. At each charge of the main search another learned potential relaxed 44 starts. DFT relaxed 13 structures: the lowest of those and some sites picked for their strain or bonding, and at other charges its own lowest and some with a bond opened. The perfect crystal was searched likewise, with 5 in DFT.", "known_errors": "This kind of calculation missed its small check against measurements. In Si, r²SCAN binds neutral O 44% and neutral B 90% more strongly than measured, and neutral Au 53% more weakly, though measurements average over sites. A weaker check of sites, mostly against images of nitride alloys, passed with 9 of 10: in eight cases in GaN, AlN and diamond (four from one experiment) r²SCAN puts the solute on the observed side of the core, as its size alone would, and in GaN it picks the dislocation that gathers more Al, but not the one that gathers more Mg. Binding energies in other hosts, and the charge levels, are unchecked. In 15 repeats, a cell with 1.8 times the atoms changed r²SCAN's binding by 0.025 eV (3%) on average, and by up to 0.08 eV (20%) for a charged dopant in GaAs. In 5, a longer line changed it by 0.016 eV (1%) on average. In 29 random cases, two searches from different seeds, one twice as wide and neither with exchanges of atoms, gave main values within 0.05 eV in 25. For a vacancy and an interstitial in SiC they differed by 0.6 and 0.7 eV (19 and 66%). In 6 cases the energy at some charge differed by over 0.1 eV, so the other charges and the levels are less sure. On 67 bindings in 14 semiconductors, r²SCAN in VASP differed by 0.024 eV (2%) on average, and at most by 0.18 eV (43%), for Cu in InP. That leaves out five in which VASP ended in another spin state, and those in which it gave no value. In 58 tests of r²SCAN, PBEsol and RPBE on small cells, these settings gave forces within 0.5% of those at 600 eV with the default cores.", "charge": {"at_the_core": 0, "in_the_perfect_crystal": 0}, "binding_energy_eV": {"r²SCAN": 1.54, "HSE06": 1.67, "dielectric-dependent r²SCAN hybrid": 1.61}, "agreement": "All find attraction. They span 0.13 eV, or 8% of their mean size.", "second_code": {"about": "r²SCAN single points on the same structures and k-points, in VASP at 520 eV with its own PAW files and from the same starting moments, with the charge 0 on both sides.", "binding_eV": {"VASP": 1.54, "our DFT code": 1.54}}, "by_charge": {"+2": {"r²SCAN at the core": "leaves holes in a band", "r²SCAN in the perfect crystal": "4 Si at 2.36 Å, 0.0 μB"}, "+1": {"r²SCAN at the core": "not calculated", "r²SCAN in the perfect crystal": "4 Si at 2.35–2.36 Å, 1.0 μB"}, "0": {"r²SCAN at the core": "4 Si at 2.31–2.43 Å, 0.0 μB", "r²SCAN in the perfect crystal": "4 Si at 2.33–2.34 Å, 0.0 μB", "binding_eV": {"r²SCAN": 1.54, "HSE06": 1.67}}, "−1": {"r²SCAN at the core": "4 Si at 2.30–2.40 Å, 1.0 μB", "r²SCAN in the perfect crystal": "4 Si at 2.32–2.33 Å, 1.0 μB", "binding_eV": {"r²SCAN": 1.56, "HSE06": 1.66}}, "−2": {"r²SCAN at the core": "4 Si at 2.30–2.38 Å, 0.0 μB, but not stable while the clean core is neutral, so the core itself may hold these carriers", "r²SCAN in the perfect crystal": "4 Si at 2.31 Å, 0.0 μB, and metastable, as freeing carriers to a band gains 0.24 eV"}}, "charge_levels": {"about": "Transitions between the charges that count, in eV above the perfect crystal's valence edge, so with no shallow, hydrogen-like ones. HSE06 has only the charges that r²SCAN makes stable in or near its gap, at the core or in the crystal. The core's are given only within the window in which the clean core stays neutral, as judged by the clean array's bands and by opening a bond to trap two carriers.", "r²SCAN": {"crystal's_gap": 0.77, "in_the_perfect_crystal": {"+1/0": 0.25, "0/−1": 0.66}, "window": [0.08, 0.59], "at_the_core": "none found", "binding_eV_with_the_Fermi_level_at_the_window's_ends": [1.37, 1.54]}, "HSE06": {"crystal's_gap": 1.15, "in_the_perfect_crystal": {"+2/+1": 0.07, "+1/0": 0.35, "0/−1": 0.88}, "window": [0.1, 0.98], "at_the_core": {"0/−1": 0.88}, "binding_eV_with_the_Fermi_level_at_the_window's_ends": [1.41, 1.66]}}, "by_place": {"about": "r²SCAN's binding at each unlike place that it relaxed, with the charge 0 there and in the perfect crystal.", "columns": ["x from the core's middle (Å)", "y", "the clean site's volume (% over the crystal's)", "nearest atoms", "binding (eV)"], "rows": [[-0.8, -0.4, 0.0, "4 Si at 2.31–2.43 Å", 1.54], [1.1, -0.4, -1.2, "4 Si at 2.30–2.43 Å", 1.48], [-2.0, 0.2, 1.1, "4 Si at 2.30–2.40 Å", 1.04], [-0.6, -3.6, -6.1, "4 Si at 2.30–2.34 Å", 0.42], [0.6, 3.4, 6.3, "4 Si at 2.35–2.40 Å", 0.3], [-8.2, 10.0, 0.0, "4 Si at 2.33–2.34 Å", 0.17, "between the dislocations"]]}, "structures_in_r²SCAN": {"about": "Of the main states. Atoms are given in Å from the guest, with z along the line, and at the core y normal to {111}. The crystal's nearest neighbours are 2.36 Å apart. A Löwdin charge depends on its basis, and suits only a comparison of the two places.", "clean_core": {"period_ang": 3.85, "in_7.70_ang_of_line": {"rings_of_3_4_5_or_7_atoms": {"5": 2, "7": 6}, "atoms_without_their_four_usual_neighbours": {}}, "shortest_and_longest_bonds_ang": {"Si–Si": [2.31, 2.45]}, "least_and_greatest_bond_angle_deg": [97, 134]}, "at_the_core": {"ang_from_the_core's_middle": 0.9, "side": "level with its middle", "clean_site's_Voronoi_volume_percent_over_the_crystal's": 0.0, "clean_site's_neighbours": {"Si": 4}, "electron's_potential_energy_at_the_clean_site_over_the_far_atoms'_eV": -0.08, "nearest_atoms": "4 Si at 2.31–2.43 Å", "ang_off_its_site": 0.32, "host_atoms_that_moved_over_0.3_bonds": 0, "Lowdin_charge_e": 0.37, "moment_added_to_the_cell_muB": 0.0, "atoms": ["Pt 0.00 0.00 0.00", "Si -1.02 0.67 -1.96", "Si -0.61 -2.27 0.27", "Si -1.33 0.61 1.89", "Si 2.06 -0.17 -1.28", "Si 2.92 0.73 0.72", "Si 1.98 -0.17 2.77", "Si -0.82 3.07 -1.65", "Si 0.36 -3.22 -1.64", "Si -0.26 -0.19 3.76", "Si -0.89 3.00 2.17", "Si 2.53 -2.45 -1.50", "Si -3.39 0.01 -1.78", "Si 0.36 -3.27 2.17", "Si -0.17 -0.17 -4.03", "Si 2.67 3.09 0.44", "Si -3.60 0.02 2.09", "Si -2.80 -3.09 0.27", "Si 2.49 -2.43 2.40"]}, "in_the_perfect_crystal": {"nearest_atoms": "4 Si at 2.33–2.34 Å", "ang_off_its_site": 0.15, "host_atoms_that_moved_over_0.3_bonds": 0, "Lowdin_charge_e": 0.39, "moment_added_to_the_cell_muB": 0.0, "relaxation_volume_from_the_cell's_pressure_ang3": -2.2, "atoms": ["Pt 0.00 0.00 0.00", "Si -0.20 2.31 -0.24", "Si -2.23 -0.66 -0.21", "Si 1.21 -0.95 1.76", "Si 1.05 -0.81 -1.93", "Si -0.01 -0.05 3.64", "Si 2.10 3.04 -0.15", "Si -1.18 3.12 1.76", "Si -2.20 -3.07 -0.14", "Si -3.36 0.00 1.76", "Si 3.36 -0.06 1.83", "Si 3.29 -0.04 -2.02", "Si -0.05 -0.02 -3.90", "Si 1.08 -3.17 -2.02", "Si 1.13 -3.26 1.84", "Si -3.42 0.01 -2.10", "Si -1.22 3.19 -2.13"]}}, "run_times": ["r²SCAN relaxation of the host alone in the dipole's cell, with a search for lower electronic states, in our DFT code (576 atoms): 340 s on 32 vCPUs (AMD EPYC).", "a search of a defect's sites and shapes, with the learned potential PET-MAD, 2 runs (576 atoms): 224 to 260 s each on 16 vCPUs (AMD EPYC).", "r²SCAN relaxation of the defect in the dipole's cell, with a search for lower electronic states, in our DFT code, 6 runs (576 atoms): 481 to 1,291 s each on 32 vCPUs (AMD EPYC, Intel Xeon).", "relaxations with a learned potential, and not DFT, 9 runs (576 atoms): 6 to 12 s each on one shared H100.", "r²SCAN relaxation of the defect in the dipole's cell, with a search for lower electronic states, in our DFT code, 7 runs (576 atoms): 38 to 160 s each on one H100.", "HSE06 single point of the defect in the dipole's cell, with a search for lower electronic states, in our DFT code, 3 runs (576 atoms): 53 to 62 s each on one H100.", "HSE06 single point of the host alone in the dipole's cell, with a search for lower electronic states, in our DFT code (576 atoms): 47 s on one H200.", "r²SCAN relaxation of carriers that the clean core traps, in the dipole's cell, with a search for lower electronic states, in our DFT code, 2 runs (576 atoms): 328 to 1,663 s each on 32 vCPUs (AMD EPYC).", "dielectric-dependent r²SCAN hybrid single point of the defect in the dipole's cell, with a search for lower electronic states, in our DFT code (576 atoms): 67 s on one H100.", "dielectric-dependent r²SCAN hybrid single point of the host alone in the dipole's cell, with a search for lower electronic states, in our DFT code (576 atoms): 59 s on one H200.", "r²SCAN relaxation of the host alone in the perfect supercell, with a search for lower electronic states, in our DFT code (576 atoms): 321 s on 32 vCPUs (AMD EPYC).", "r²SCAN relaxation of the defect in the perfect supercell, with a search for lower electronic states, in our DFT code, 5 runs (576 atoms): 577 to 1,567 s each on 32 vCPUs (AMD EPYC).", "HSE06 single point of the defect in the perfect supercell, with a search for lower electronic states, in our DFT code, 5 runs (576 atoms): 54 to 64 s each on one H100.", "HSE06 single point of the host alone in the perfect supercell, with a search for lower electronic states, in our DFT code (576 atoms): 47 s on one H100.", "dielectric-dependent r²SCAN hybrid single point of the defect in the perfect supercell, with a search for lower electronic states, in our DFT code (576 atoms): 81 s on one H100.", "dielectric-dependent r²SCAN hybrid single point of the host alone in the perfect supercell, with a search for lower electronic states, in our DFT code (576 atoms): 56 s on one H200."]}